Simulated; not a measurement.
{"formula": "ZrPtAu", "space_group": "I4mm", "property": "electric field gradients and quadrupole couplings", "method": {"name": "r²SCAN", "program": "dft", "known_error": "These runs use's own PAW data, which differ from the ground state's."}, "notes": ["The gradients are for atoms at rest. Vzz is the tensor's principal value of largest size. A coupling is the size of eQVzz/h, for the isotope's tabulated quadrupole moment Q (Stone, IAEA, INDC(NDS)-0833, 2021).", "Spin–orbit coupling is left out, which can move the gradients at and beside Pt and Au. In our tests it moved some heavy elements' by next to nothing, and Bi's in Bi₂Se₃ by over half.", "We haven't compared a gradient at Pt with measurement, so the known error doesn't cover it."], "caution": "Some of these results are doubtful; see the notes after them.", "structure": {"cell": {"a": 3.526, "c": 8.709}, "sites": [["Zr", "2a", 0, 0, 0], ["Pt", "2a", 0, 0, 0.3468], ["Au", "2a", 0, 0, 0.6727]], "relaxed_in": "r²SCAN", "starting_structure": "a calculated one from the Open Quantum Materials Database"}, "values": {"sites": {"Zr": {"Vzz_1e21_V_per_m2": -0.62, "asymmetry": 0.0, "isotope": "91Zr", "quadrupole_coupling_size_MHz": 2.62, "highest_NQR_line_MHz": 0.785}, "Pt": {"Vzz_1e21_V_per_m2": -15.9, "asymmetry": 0.0}, "Au": {"Vzz_1e21_V_per_m2": -15.2, "asymmetry": 0.0, "Vzz_axis": "along c (along its bonds to Pt and Zr)", "isotope": "197Au", "quadrupole_coupling_size_MHz": 201, "highest_NQR_line_MHz": 100}}}, "ground_state": {"method": "r²SCAN", "program": "dft", "energy_above_hull_meV_per_atom": 16, "magnetic_order": "none"}, "notes_on_the_results": {"notes": ["By Löwdin's projections in the DFT code, Au's d orbitals hold 9.57 electrons, and dxy + dx²−y² − (dxz + dyz)/2 − dz² is +0.04, with z along the axis of Vzz. These counts move charge from anions to cations, so they compare only between sites with like neighbours, and to about 0.03 electron. A positive imbalance makes Vzz more positive, but uneven p orbitals, which aren't counted, often outweigh it.", "The gradient at Pt is what is left of large parts that cancel.", "The gradient at Au is less sure than the known error says. Those of linear gold(I) were 11 to 38% too small, and those of square-planar gold(III) up to 1.9 mm/s off, most of all where the measured one is near zero.", "At Zr and Pt, a coarser mesh of k-points may change the gradient by up to a quarter, or by 0.04 × 10²¹ V/m² where it is small.", "The remaining notes are on the crystal's structure and ground state.", "The crystal lies 16 meV per atom above another structure of this formula, one from Alexandria in space group Cmcm."]}, "run_times": {"this_property": ["r²SCAN single point with electric field gradients (3 atoms, 19,773 k-points): 94 s on 4 vCPUs (Intel Xeon).", "r²SCAN single point with electric field gradients on a coarser k-mesh as a check (3 atoms, 7,776 k-points): 71 s on 4 vCPUs (Intel Xeon).", "r²SCAN single point (3 atoms, 4,000 k-points): 29 s on 4 vCPUs (Intel Xeon).", "Together these used 13 vCPU-minutes."]}}